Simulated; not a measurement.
{"formula": "Li2EuSiO4", "space_group": "P3_121", "property": "refractive index and optical absorption", "method": {"name": "r²SCAN by independent particles, moved to HSE06's gap, without excitons, local fields, phonons or spin–orbit coupling", "program": "dft", "known_error": "We have no test on magnets, and in our tests on 54 other crystals with direct gaps over 1.2 eV, it missed the refractive index measured below the gap by 3% on average."}, "notes": ["The onsets share the error of HSE06's gap. In our tests on three rock-salt chalcogenides of divalent europium, HSE06's gap was 1 to 1.5 eV narrower than the measured one, and we have no test on its other compounds.", "The remaining notes are on the crystal's structure and ground state.", "r²SCAN can make the volume of a compound of divalent Eu 5% too small.", "r²SCAN puts europium's filled 4f states too high, so the real gap may be much wider than r²SCAN's.", "r²SCAN can choose the wrong magnetic order, or give one to a crystal that really has none."], "caution": "Some of these results are doubtful; see the notes after them.", "values": {"refractive_index_at_long_wavelengths": 1.75, "electronic_permittivity": 3.05, "refractive_index_at_589_nm": 1.8, "refractive_index_at_589_nm_by_polarisation": {"across c": 1.81, "along c": 1.79}, "birefringence_at_long_wavelengths": 0.012, "birefringence_at_589_nm": 0.028, "abbe_number": null, "onset_of_direct_absorption_at_1_per_μm_eV": 2.54, "onset_above_band_gap_eV": 0.14, "onset_of_direct_absorption_at_10_per_μm_eV": 3.56, "direct_absorption_at_589_nm_per_μm": 0, "efficiency_of_an_ideal_solar_cell_0.5_μm_thick_by_direct_absorption_percent": 10.8}, "structure": {"cell": {"a": 5.005, "c": 12.415}, "sites": [["Li", "6c", 0.0721, 0.4071, 0.4208], ["Eu", "3a", 0.4186, 0, "1/3"], ["Si", "3b", 0.2786, 0, "5/6"], ["O", "6c", 0.035, 0.4869, 0.0601], ["O", "6c", 0.0674, 0.7596, 0.4965]], "relaxed_in": "r²SCAN", "starting_structure": "a calculated one from the Materials Project"}, "ground_state": {"method": "r²SCAN", "program": "dft", "energy_above_hull_meV_per_atom": 0, "magnetic_order": "ferromagnetic"}, "notes_on_the_results": {"notes": ["Every transition is moved up by 2.12 eV, which makes the least direct gap 2.40 eV, as in HSE06. That is also its band gap.", "The transition across r²SCAN's least direct gap, at Γ, is forbidden or nearly so: its Kane energy 2|p|²/m is under 0.01 eV. No transition at that point up to 3.0 eV higher has a mean Kane energy of 1 eV.", "The polarisations' onsets lie close together: their spread, from where one reaches 1 per μm to where all do, is 0.04 eV.", "Up to 9 eV, the mean ε₂, smoothed, has peaks of 0.87 at 3.3 eV, 0.86 at 5.0 eV and 0.63 at 5.8 eV.", "The mean index rises by 0.0997 from 656 to 486 nm, for an Abbe number of 8.1, which doesn't count, since the crystal absorbs at or near those wavelengths.", "Sunlight (AM1.5G) offers 7.5 mA/cm² above the band gap of 2.40 eV, of which a film 500 nm thick on a mirror, with no reflection at its front, absorbs 5.6. With only the radiative loss of a perfect absorber with that gap, a film's efficiency would be 10.8%. That is as uncertain as the absorption near the edge.", "The shift exceeds the gap that it corrects, so the strength of the absorption near the edge is uncertain. Where that absorption is strong, the index is uncertain too, even at long wavelengths. In a magnet one shift for all transitions is crude, and those within an ion's own shell, which colour many such crystals, are missing. r²SCAN misplaces the f levels of Eu, so the transitions from or to them are unreliable."]}, "run_times": {"this_property": ["HSE06 single point with band energies (24 atoms, 36 k-points, bands at 3 k-points, spin-polarised): 86 s on 16 vCPUs (AMD EPYC).", "r²SCAN single point with independent-particle optics, 2 runs (24 atoms, 256 k-points, spin-polarised): 64 s (1 k-point for the optics, 64 empty bands) and 12 min (99 empty bands) on 16 vCPUs (AMD EPYC).", "Together these used 4.0 vCPU-hours."]}}